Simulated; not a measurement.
{"formula": "GeSe", "space_group": "Pnma", "property": "an insulator's gap by self-consistent GW, the same whatever the starting functional", "method": {"name": "QSGW, starting from the crystal as relaxed in r²SCAN+rVV10", "program": "VASP 6.6.1; our DFT code", "as_run": ["QSGW, by VASP on top of our DFT code's G₀W₀, on the structure that r²SCAN+rVV10 relaxed in our DFT code, without spin–orbit coupling or phonons. Starting from HSE06, the levels and orbitals are iterated in both G and the screening."], "by_quantity": ["band gap, least direct gap: QSGW"], "in_general": "Quasiparticle self-consistent GW iterates the levels and orbitals until they reproduce themselves, so it doesn't depend on the starting functional. Its screening lacks the attraction between electrons and holes and is too weak, so its gaps were 0.55 eV wider than measured ones on average over 154 crystals (Großmann and colleagues, 2025). Spin–orbit coupling and phonons, which both narrow gaps, are left out. Our DFT code calculates the first step and VASP the further cycles. Our own scripts extrapolate the first step in plane waves and k-points, add the cycles' change, corrected for their coarse mesh, and interpolate onto denser bands."}, "notes": ["QSGW, by VASP on top of our DFT code's G₀W₀, on the structure that r²SCAN+rVV10 relaxed in our DFT code, without spin–orbit coupling or phonons. Starting from HSE06, the levels and orbitals are iterated in both G and the screening."], "caution": "Some of these results are doubtful; see the notes after them.", "structure": {"cell": {"a": 10.957, "b": 3.798, "c": 4.547}, "sites": [["Ge", "4c", 0.1242, 0.25, 0.1164], ["Se", "4c", 0.3518, 0.25, 0.9896]], "relaxed_in": "r²SCAN+rVV10", "starting_structure": "a measured one from the Crystallography Open Database"}, "values": {"band_gap_by_QSGW_in_eV": 1.73, "least_direct_gap_by_QSGW_in_eV": 1.73}, "notes_on_the_results": {"notes": ["Band gap by QSGW: 1.73 eV, direct, at Γ. Other k-points, in another valley or along a flat band, lie so near an edge in energy that whether the gap is direct is too close to tell.", "Between the two edge states HSE06 gives a gap of 1.36 eV, one step of GW from it gives 1.61 and QSGW gives 1.73."], "on_the_method": {"caveats": ["The numerical error is about ±0.09 eV, its largest part from the first step's extrapolations."], "uncertainty_of_the_calculation": {"band gap": "0.09 eV"}}}, "run_times": {"this_calculation": ["Our DFT code, G₀W₀@HSE06 quasiparticle energies with their ground state (8 atoms, 36 k-points, 490 bands, 100 eV screening cutoff): 14 min on 16 vCPUs (AMD EPYC).", "Our DFT code, G₀W₀@HSE06 quasiparticle energies with their ground state (8 atoms, 96 k-points, 490 bands, 100 eV screening cutoff): 17 min on 60 vCPUs (Intel Xeon).", "Our DFT code, G₀W₀@r²SCAN quasiparticle energies with their ground state, 3 runs (8 atoms, 4 k-points): from 55 s (490 bands, 100 eV screening cutoff) to 5.1 min (971 bands, 165 eV screening cutoff) on 4 vCPUs (Intel Xeon), summing to 7.8 min.", "Our DFT code, G₀W₀@r²SCAN quasiparticle energies with their ground state (8 atoms, 4 k-points, 1,861 bands, 260 eV screening cutoff): 12 min on 16 vCPUs (AMD EPYC).", "Our DFT code, r²SCAN+rVV10 single point with band energies, 2 runs (8 atoms, 60 k-points): 5 s (bands at 1 k-point) and 22 s (bands at 28 k-points) on 4 vCPUs."]}}